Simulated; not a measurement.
{"formula": "LaScMg4", "space_group": "F-43m", "property": "orbital make-up of the electronic states", "method": {"name": "r²SCAN, with Löwdin's projections of the states", "program": "our DFT code", "known_error": "In our tests on 61 crystals, our DFT code and VASP agreed within 0.05 eV on a centre and 1 point on a share nine times in ten, but another choice of orbitals often changes a share by 10 to 60% of itself, and typically moves a centre by 0.1 eV, or by 0.3 for an early metal's d and 0.7 for a metal's p."}, "notes": ["Our DFT code projects the states on free atoms' orbitals, made orthogonal by Löwdin's method, and our own script averages over energy, so counts and shares are approximate.", "A shell's centre is the mean energy of the middle 80% of its filled states, over all its element's atoms, and its marks are the means around their 10% and 90% points. Its count includes its share of the bonds, so a formally empty shell has one too.", "Energies are from the Fermi level, and states are counted down to −12 eV, or −17 for La 5d and Sc 3d. A shell may have gaps between its marks, so its centre is a mean and needn't be a level. Weight in a distant band can pull a mark far out, and the centre too.", "Densities of states are of both spins, and are converged to about 5%, except beside narrow peaks and in dips. Those at the Fermi level are averaged over about 0.1 eV, so beside a steep edge they take in its tail.", "The rest of the states lies in shells that aren't named, such as most elements' outer s, or in no orbital, as between the atoms. Most metals' empty p shells aren't projected on, so their neighbours' counts and shares take in part of that weight.", "The d shells of La and Sc are wide enough to take in part of the neighbours' states, so their weight in the filled states and at the Fermi level can be too high.", "The f shell of La is empty in the free atom, so its count is mixed in from other states, and its weight in the filled states and at the Fermi level depends much on the projection."], "values": {"filled_shells": {"La 5d": {"electrons_per_atom": 3.0, "centre_eV": -1.38, "lower_mark_eV": -3.3, "upper_mark_eV": -0.3}, "La 4f": {"electrons_per_atom": 0.1, "centre_eV": -0.63, "lower_mark_eV": -1.9, "upper_mark_eV": -0.1}, "Sc 3d": {"electrons_per_atom": 1.8, "centre_eV": -0.82, "lower_mark_eV": -2.5, "upper_mark_eV": -0.1}}, "states_at_the_fermi_level_per_eV_per_atom": 0.99, "mean_states_per_eV_per_atom_in_ranges_from_the_fermi_level": {"−1.5 to 0 eV": 0.66, "−0.3 to 0 eV": 0.67, "0 to 0.3 eV": 1.23, "0 to 1.5 eV": 0.87}, "shares_at_the_fermi_level_percent": {"Sc 3d": 41, "La 5d": 24, "La 4f": 3, "the rest": 32}, "states_at_the_fermi_level_per_eV_per_atom_of_its_element": {"La 5d": 1.42, "La 4f": 0.19, "Sc 3d": 2.4}}, "structure": {"cell": {"a": 8.524}, "sites": [["La", "4a", 0, 0, 0], ["Sc", "4c", 0.25, 0.25, 0.25], ["Mg", "16e", 0.6244, 0.6244, 0.6244]], "relaxed_in": "r²SCAN", "starting_structure": "a calculated one from the Alexandria database"}, "ground_state": {"method": "r²SCAN", "program": "our DFT code", "energy_above_hull_meV_per_atom": 57, "magnetic_order": "none"}, "notes_on_the_results": {"notes": ["Within 1.5 eV of the Fermi level the density of states, per eV and atom and averaged over about 0.1 eV, is highest (1.61) at +0.40 eV. It stays above half of that from −0.08 to +0.68 eV. Within 1.5 eV of the Fermi level it is lowest (0.23) at +0.90 eV."]}, "run_times": {"this_property": ["Our DFT code, r²SCAN single point with density of states (6 atoms, 7×7×7 k-mesh, 14×14×14 k-mesh for the density of states): 43 s on 4 vCPUs (Intel Xeon)."]}}